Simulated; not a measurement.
{"formula": "CdC5ONH5Cl2", "space_group": "C2/c", "property": "orbital make-up of the electronic states", "method": {"name": "r²SCAN+rVV10, with Löwdin's projections of the states", "program": "our DFT code", "known_error": "In our tests on 61 crystals, our DFT code and VASP agreed within 0.05 eV on a centre and 1 point on a share nine times in ten, but another choice of orbitals often changes a share by 10 to 60% of itself, and typically moves a centre by 0.1 eV, or by 0.3 for an early metal's d and 0.7 for a metal's p."}, "notes": ["Our DFT code projects the states on free atoms' orbitals, made orthogonal by Löwdin's method, and our own script averages over energy, so counts and shares are approximate.", "A shell's centre is the mean energy of the middle 80% of its filled states, over all its element's atoms, and its marks are the means around their 10% and 90% points. Its count includes its share of the bonds, so a formally empty shell has one too.", "In our tests against measurement (in arXiv:1505.05245 and arXiv:2007.11150), r²SCAN put the d states of Zn and Cd 1.6 to 3.2 eV too high.", "Energies are from the valence-band top, and states are counted down to −12 eV, or −17 for Cd 4d. A shell may have gaps between its marks, so its centre is a mean and needn't be a level. Weight in a distant band can pull a mark far out, and the centre too.", "The shares of the highest filled and the lowest empty state are means over any states that are degenerate with them. Those within 0.3 eV can differ, since a flatter band nearby can outweigh that state.", "The rest of the states lies in shells that aren't named, such as most elements' outer s, or in no orbital, as between the atoms. Most metals' empty p shells aren't projected on, so their neighbours' counts and shares take in part of that weight.", "The remaining notes are on the crystal's structure and ground state.", "The gap in r²SCAN+rVV10 is typically 20 to 30% too narrow, by our tests."], "caution": "Some of these results are doubtful; see the notes after them.", "values": {"filled_shells": {"N 2p": {"electrons_per_atom": 3.6, "centre_eV": -6.71, "lower_mark_eV": -11.0, "upper_mark_eV": -2.0}, "H 1s": {"electrons_per_atom": 0.6, "centre_eV": -6.26, "lower_mark_eV": -10.2, "upper_mark_eV": -3.9}, "Cd 4d": {"electrons_per_atom": 10.0, "centre_eV": -6.82, "lower_mark_eV": -7.4, "upper_mark_eV": -5.7}, "C 2p": {"electrons_per_atom": 2.7, "centre_eV": -5.03, "lower_mark_eV": -9.8, "upper_mark_eV": -1.0}, "O 2p": {"electrons_per_atom": 4.8, "centre_eV": -3.43, "lower_mark_eV": -7.8, "upper_mark_eV": -0.5}, "Cl 3p": {"electrons_per_atom": 5.7, "centre_eV": -1.71, "lower_mark_eV": -3.3, "upper_mark_eV": -0.8}}, "shares_within_0.3_eV_of_the_valence_band_top_percent": {"C 2p": 47, "O 2p": 32, "N 2p": 15, "Cl 3p": 5, "the rest": 1}, "shares_within_0.3_eV_of_the_conduction_band_bottom_percent": {"C 2p": 62, "N 2p": 20, "O 2p": 11, "Cl 3p": 1, "the rest": 6}, "shares_of_the_highest_filled_state_percent": {"C 2p": 47, "O 2p": 34, "N 2p": 14, "Cl 3p": 4, "Cd 4d": 1, "the rest": 1}, "shares_of_the_lowest_empty_state_percent": {"C 2p": 61, "N 2p": 20, "O 2p": 11, "the rest": 6}}, "structure": {"cell": {"a": 9.147, "b": 15.418, "c": 6.68, "beta": 127.26}, "sites": [["N", "4e", 0, 0.3679, 0.25], ["H", "4e", 0, 0.4339, 0.25], ["H", "8f", 0.0885, 0.2031, 0.6323], ["H", "8f", 0.0882, 0.3651, 0.6174], ["Cd", "4a", 0, 0, 0], ["C", "4e", 0, 0.1887, 0.25], ["C", "8f", 0.0478, 0.2367, 0.4633], ["C", "8f", 0.0486, 0.3252, 0.4585], ["O", "4e", 0, 0.105, 0.25], ["Cl", "8f", 0.2453, 0.0612, 0.9562]], "relaxed_in": "r²SCAN+rVV10", "starting_structure": "a measured one from the Crystallography Open Database"}, "ground_state": {"method": "r²SCAN+rVV10", "program": "our DFT code", "energy_above_hull_meV_per_atom": 171, "magnetic_order": "none"}, "notes_on_the_results": {"notes": ["What a shell has below the lowest energy that is counted, as in the 2s bands of N, O and F, is left out, so its count can be short. That limit may run through a band here, so the marks and centres of N 2p and H 1s may depend on it."]}, "run_times": {"this_property": ["Our DFT code, r²SCAN+rVV10 single point with density of states (30 atoms, 4×4×4 k-mesh, 9×9×9 k-mesh for the density of states): 60 s on 16 vCPUs (AMD EPYC)."]}}